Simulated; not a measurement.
{"formula": "C26H48Cl2P2Pd", "space_group": "P1", "property": "electric field gradients and quadrupole couplings", "method": {"name": "r²SCAN+rVV10", "program": "dft", "known_error": "In our tests on 74 crystals, 83 quadrupole couplings of various elements lay typically 10% from the measured ones, and within 25% four times in five, though small ones can be far off."}, "notes": ["The gradients are for atoms at rest. Vzz is the tensor's principal value of largest size. A coupling is the size of eQVzz/h, for the isotope's tabulated quadrupole moment Q (Stone, IAEA, INDC(NDS)-0833, 2021). A site's number counts its element's sites in the structure's order.", "Our tests had no ²H. Where water or a CH₃, NH₃ or NH₄ group turns, a measured coupling is an average, and can be far smaller.", "The remaining notes are on the crystal's structure and ground state.", "In a crystal of molecules, the gap in r²SCAN+rVV10 was typically 35 to 45% narrower than by G₀W₀ in our tests."], "caution": "Some of these results are doubtful; see the notes after them.", "structure": {"cell": {"a": 7.286, "b": 9.201, "c": 10.705, "alpha": 94.21, "beta": 108.22, "gamma": 100.04}, "sites": [["Pd", "1a", 0.0006, 0.0037, 0.0005], ["C", "1a", 0.0304, 0.3908, 0.2005], ["C", "1a", 0.0462, 0.8363, 0.5873], ["C", "1a", 0.083, 0.2171, 0.6678], ["C", "1a", 0.1205, 0.7067, 0.1691], ["C", "1a", 0.1787, 0.3564, 0.6238], ["C", "1a", 0.201, 0.5003, 0.3034], ["C", "1a", 0.2337, 0.1686, 0.7836], ["C", "1a", 0.2687, 0.4833, 0.7387], ["C", "1a", 0.2847, 0.6273, 0.2397], ["C", "1a", 0.3255, 0.2961, 0.8995], ["C", "1a", 0.3425, 0.9961, 0.3788], ["C", "1a", 0.342, 0.8076, 0.9979], ["C", "1a", 0.3596, 0.9153, 0.8991], ["C", "1a", 0.4103, 0.9865, 0.2569], ["C", "1a", 0.4187, 0.4358, 0.8547], ["C", "1a", 0.4872, 0.1428, 0.2297], ["C", "1a", 0.51, 0.0837, 0.4997], ["C", "1a", 0.5877, 0.2388, 0.4732], ["C", "1a", 0.6539, 0.2292, 0.3517], ["C", "1a", 0.6763, 0.6571, 0.5994], ["C", "1a", 0.7605, 0.6195, 0.4902], ["C", "1a", 0.8386, 0.7399, 0.7256], ["C", "1a", 0.8689, 0.4688, 0.1262], ["C", "1a", 0.8804, 0.7579, 0.4615], ["C", "1a", 0.9509, 0.5977, 0.0631], ["C", "1a", 0.9589, 0.8781, 0.6945], ["P", "1a", 0.1397, 0.9965, 0.8424], ["P", "1a", 0.2175, 0.8746, 0.1091], ["H", "1a", 0.0202, 0.1288, 0.5831], ["H", "1a", 0.0689, 0.3889, 0.5407], ["H", "1a", 0.0586, 0.7502, 0.2413], ["H", "1a", 0.0851, 0.3375, 0.1281], ["H", "1a", 0.1338, 0.9344, 0.5659], ["H", "1a", 0.1461, 0.7606, 0.6228], ["H", "1a", 0.1496, 0.5135, 0.771], ["H", "1a", 0.1504, 0.5473, 0.381], ["H", "1a", 0.2089, 0.3198, 0.9376], ["H", "1a", 0.215, 0.0497, 0.3571], ["H", "1a", 0.2949, 0.3305, 0.5862], ["H", "1a", 0.2508, 0.6992, 0.9471], ["H", "1a", 0.3179, 0.4435, 0.3532], ["H", "1a", 0.2928, 0.8848, 0.4011], ["H", "1a", 0.3542, 0.1408, 0.7512], ["H", "1a", 0.3376, 0.5826, 0.7065], ["H", "1a", 0.3456, 0.5816, 0.1673], ["H", "1a", 0.3648, 0.202, 0.2031], ["H", "1a", 0.3888, 0.8634, 0.8139], ["H", "1a", 0.4068, 0.7051, 0.3145], ["H", "1a", 0.4367, 0.2622, 0.9805], ["H", "1a", 0.4614, 0.09, 0.5864], ["H", "1a", 0.4804, 0.5257, 0.9384], ["H", "1a", 0.4854, 1.0082, 0.9452], ["H", "1a", 0.4696, 0.302, 0.4554], ["H", "1a", 0.4879, 0.7912, 0.0561], ["H", "1a", 0.5332, 0.9276, 0.2767], ["H", "1a", 0.5432, 0.4131, 0.8247], ["H", "1a", 0.5421, 0.135, 0.146], ["H", "1a", 0.5683, 0.7276, 0.5645], ["H", "1a", 0.6312, 0.0235, 0.5247], ["H", "1a", 0.5968, 0.5555, 0.6218], ["H", "1a", 0.7062, 0.3403, 0.3304], ["H", "1a", 0.6422, 0.5634, 0.3999], ["H", "1a", 0.708, 0.2994, 0.5606], ["H", "1a", 0.7785, 0.1725, 0.3709], ["H", "1a", 0.754, 0.3881, 0.0495], ["H", "1a", 0.7747, 0.7729, 0.8005], ["H", "1a", 0.7849, 0.8355, 0.4222], ["H", "1a", 0.8004, 0.5128, 0.1948], ["H", "1a", 0.8352, 0.6564, 0.0148], ["H", "1a", 0.8567, 0.5403, 0.522], ["H", "1a", 0.8561, 0.9514, 0.657], ["H", "1a", 0.9359, 0.6648, 0.7682], ["H", "1a", 0.9414, 0.7286, 0.3843], ["H", "1a", 0.9612, 0.2398, 0.7], ["H", "1a", 0.9698, 0.3002, 0.246], ["H", "1a", 1.0031, 0.5518, 0.9859], ["Cl", "1a", 0.7816, 0.1468, 0.8738], ["Cl", "1a", 0.8432, 0.9744, 0.1646]], "relaxed_in": "r²SCAN+rVV10", "starting_structure": "a measured one from the Crystallography Open Database"}, "values": {"sites": {"Pd": {"Vzz_1e21_V_per_m2": null}, "C1": {"Vzz_1e21_V_per_m2": -0.61, "asymmetry": 0.64}, "C2": {"Vzz_1e21_V_per_m2": 0.64, "asymmetry": 0.71}, "C3": {"Vzz_1e21_V_per_m2": 0.87, "asymmetry": 0.91}, "C4": {"Vzz_1e21_V_per_m2": 0.93, "asymmetry": 0.6}, "C5": {"Vzz_1e21_V_per_m2": -0.38, "asymmetry": 0.5}, "C6": {"Vzz_1e21_V_per_m2": 0.49, "asymmetry": 0.43}, "C7": {"Vzz_1e21_V_per_m2": 0.99, "asymmetry": 0.19}, "C8": {"Vzz_1e21_V_per_m2": -0.21, "asymmetry": 0.69}, "C9": {"Vzz_1e21_V_per_m2": 0.65, "asymmetry": 0.57}, "C10": {"Vzz_1e21_V_per_m2": 0.86, "asymmetry": 0.71}, "C11": {"Vzz_1e21_V_per_m2": 0.82, "asymmetry": 0.66}, "C12": {"Vzz_1e21_V_per_m2": -0.87, "asymmetry": 0.92}, "C13": {"Vzz_1e21_V_per_m2": -1.06, "asymmetry": 0.93}, "C14": {"Vzz_1e21_V_per_m2": 0.96, "asymmetry": 0.13}, "C15": {"Vzz_1e21_V_per_m2": -0.41, "asymmetry": 0.61}, "C16": {"Vzz_1e21_V_per_m2": 0.86, "asymmetry": 0.75}, "C17": {"Vzz_1e21_V_per_m2": -0.36, "asymmetry": 0.84}, "C18": {"Vzz_1e21_V_per_m2": -0.32, "asymmetry": 0.23}, "C19": {"Vzz_1e21_V_per_m2": -0.47, "asymmetry": 0.7}, "C20": {"Vzz_1e21_V_per_m2": -0.41, "asymmetry": 0.69}, "C21": {"Vzz_1e21_V_per_m2": -0.33, "asymmetry": 0.43}, "C22": {"Vzz_1e21_V_per_m2": 0.72, "asymmetry": 0.87}, "C23": {"Vzz_1e21_V_per_m2": -0.73, "asymmetry": 0.63}, "C24": {"Vzz_1e21_V_per_m2": 0.45, "asymmetry": 0.94}, "C25": {"Vzz_1e21_V_per_m2": 0.78, "asymmetry": 0.72}, "C26": {"Vzz_1e21_V_per_m2": 0.8, "asymmetry": 0.5}, "P1": {"Vzz_1e21_V_per_m2": -3.47, "asymmetry": 0.23}, "P2": {"Vzz_1e21_V_per_m2": -3.39, "asymmetry": 0.44}, "H1": {"Vzz_1e21_V_per_m2": 2.77, "asymmetry": 0.03, "isotope": "2H", "quadrupole_coupling_size_MHz": 0.191, "highest_NQR_line_MHz": 0.145}, "H2": {"Vzz_1e21_V_per_m2": 2.76, "asymmetry": 0.02, "isotope": "2H", "quadrupole_coupling_size_MHz": 0.191, "highest_NQR_line_MHz": 0.144}, "H3": {"Vzz_1e21_V_per_m2": 2.68, "asymmetry": 0.02, "isotope": "2H", "quadrupole_coupling_size_MHz": 0.185, "highest_NQR_line_MHz": 0.14}, "H4": {"Vzz_1e21_V_per_m2": 2.7, "asymmetry": 0.02, "isotope": "2H", "quadrupole_coupling_size_MHz": 0.186, "highest_NQR_line_MHz": 0.14}, "H5": {"Vzz_1e21_V_per_m2": 2.76, "asymmetry": 0.03, "isotope": "2H", "quadrupole_coupling_size_MHz": 0.19, "highest_NQR_line_MHz": 0.144}, "H6": {"Vzz_1e21_V_per_m2": 2.71, "asymmetry": 0.02, "isotope": "2H", "quadrupole_coupling_size_MHz": 0.187, "highest_NQR_line_MHz": 0.141}, "H7": {"Vzz_1e21_V_per_m2": 2.72, "asymmetry": 0.02, "isotope": "2H", "quadrupole_coupling_size_MHz": 0.188, "highest_NQR_line_MHz": 0.141}, "H8": {"Vzz_1e21_V_per_m2": 2.71, "asymmetry": 0.02, "isotope": "2H", "quadrupole_coupling_size_MHz": 0.187, "highest_NQR_line_MHz": 0.141}, "H9": {"Vzz_1e21_V_per_m2": 2.66, "asymmetry": 0.02, "isotope": "2H", "quadrupole_coupling_size_MHz": 0.184, "highest_NQR_line_MHz": 0.139}, "H10": {"Vzz_1e21_V_per_m2": 2.64, "asymmetry": 0.03, "isotope": "2H", "quadrupole_coupling_size_MHz": 0.182, "highest_NQR_line_MHz": 0.138}, "H11": {"Vzz_1e21_V_per_m2": 2.71, "asymmetry": 0.02, "isotope": "2H", "quadrupole_coupling_size_MHz": 0.188, "highest_NQR_line_MHz": 0.141}, "H12": {"Vzz_1e21_V_per_m2": 2.77, "asymmetry": 0.03, "isotope": "2H", "quadrupole_coupling_size_MHz": 0.191, "highest_NQR_line_MHz": 0.145}, "H13": {"Vzz_1e21_V_per_m2": 2.79, "asymmetry": 0.02, "isotope": "2H", "quadrupole_coupling_size_MHz": 0.193, "highest_NQR_line_MHz": 0.145}, "H14": {"Vzz_1e21_V_per_m2": 2.77, "asymmetry": 0.03, "isotope": "2H", "quadrupole_coupling_size_MHz": 0.191, "highest_NQR_line_MHz": 0.145}, "H15": {"Vzz_1e21_V_per_m2": 2.59, "asymmetry": 0.02, "isotope": "2H", "quadrupole_coupling_size_MHz": 0.179, "highest_NQR_line_MHz": 0.135}, "H16": {"Vzz_1e21_V_per_m2": 2.76, "asymmetry": 0.01, "isotope": "2H", "quadrupole_coupling_size_MHz": 0.191, "highest_NQR_line_MHz": 0.143}, "H17": {"Vzz_1e21_V_per_m2": 2.69, "asymmetry": 0.02, "isotope": "2H", "quadrupole_coupling_size_MHz": 0.186, "highest_NQR_line_MHz": 0.141}, "H18": {"Vzz_1e21_V_per_m2": 2.68, "asymmetry": 0.02, "isotope": "2H", "quadrupole_coupling_size_MHz": 0.185, "highest_NQR_line_MHz": 0.14}, "H19": {"Vzz_1e21_V_per_m2": 2.78, "asymmetry": 0.04, "isotope": "2H", "quadrupole_coupling_size_MHz": 0.192, "highest_NQR_line_MHz": 0.146}, "H20": {"Vzz_1e21_V_per_m2": 2.76, "asymmetry": 0.03, "isotope": "2H", "quadrupole_coupling_size_MHz": 0.191, "highest_NQR_line_MHz": 0.145}, "H21": {"Vzz_1e21_V_per_m2": 2.76, "asymmetry": 0.04, "isotope": "2H", "quadrupole_coupling_size_MHz": 0.19, "highest_NQR_line_MHz": 0.145}, "H22": {"Vzz_1e21_V_per_m2": 2.78, "asymmetry": 0.02, "isotope": "2H", "quadrupole_coupling_size_MHz": 0.192, "highest_NQR_line_MHz": 0.145}, "H23": {"Vzz_1e21_V_per_m2": 2.76, "asymmetry": 0.02, "isotope": "2H", "quadrupole_coupling_size_MHz": 0.191, "highest_NQR_line_MHz": 0.144}, "H24": {"Vzz_1e21_V_per_m2": 2.63, "asymmetry": 0.03, "isotope": "2H", "quadrupole_coupling_size_MHz": 0.182, "highest_NQR_line_MHz": 0.138}, "H25": {"Vzz_1e21_V_per_m2": 2.75, "asymmetry": 0.02, "isotope": "2H", "quadrupole_coupling_size_MHz": 0.19, "highest_NQR_line_MHz": 0.143}, "H26": {"Vzz_1e21_V_per_m2": 2.67, "asymmetry": 0.02, "isotope": "2H", "quadrupole_coupling_size_MHz": 0.185, "highest_NQR_line_MHz": 0.139}, "H27": {"Vzz_1e21_V_per_m2": 2.63, "asymmetry": 0.01, "isotope": "2H", "quadrupole_coupling_size_MHz": 0.182, "highest_NQR_line_MHz": 0.137}, "H28": {"Vzz_1e21_V_per_m2": 2.67, "asymmetry": 0.01, "isotope": "2H", "quadrupole_coupling_size_MHz": 0.185, "highest_NQR_line_MHz": 0.139}, "H29": {"Vzz_1e21_V_per_m2": 2.74, "asymmetry": 0.04, "isotope": "2H", "quadrupole_coupling_size_MHz": 0.189, "highest_NQR_line_MHz": 0.144}, "H30": {"Vzz_1e21_V_per_m2": 2.69, "asymmetry": 0.02, "isotope": "2H", "quadrupole_coupling_size_MHz": 0.186, "highest_NQR_line_MHz": 0.14}, "H31": {"Vzz_1e21_V_per_m2": 2.75, "asymmetry": 0.02, "isotope": "2H", "quadrupole_coupling_size_MHz": 0.19, "highest_NQR_line_MHz": 0.144}, "H32": {"Vzz_1e21_V_per_m2": 2.76, "asymmetry": 0.01, "isotope": "2H", "quadrupole_coupling_size_MHz": 0.19, "highest_NQR_line_MHz": 0.143}, "H33": {"Vzz_1e21_V_per_m2": 2.78, "asymmetry": 0.02, "isotope": "2H", "quadrupole_coupling_size_MHz": 0.192, "highest_NQR_line_MHz": 0.145}, "H34": {"Vzz_1e21_V_per_m2": 2.78, "asymmetry": 0.01, "isotope": "2H", "quadrupole_coupling_size_MHz": 0.192, "highest_NQR_line_MHz": 0.145}, "H35": {"Vzz_1e21_V_per_m2": 2.78, "asymmetry": 0.01, "isotope": "2H", "quadrupole_coupling_size_MHz": 0.192, "highest_NQR_line_MHz": 0.144}, "H36": {"Vzz_1e21_V_per_m2": 2.69, "asymmetry": 0.0, "isotope": "2H", "quadrupole_coupling_size_MHz": 0.186, "highest_NQR_line_MHz": 0.139}, "H37": {"Vzz_1e21_V_per_m2": 2.76, "asymmetry": 0.02, "isotope": "2H", "quadrupole_coupling_size_MHz": 0.191, "highest_NQR_line_MHz": 0.144}, "H38": {"Vzz_1e21_V_per_m2": 2.7, "asymmetry": 0.02, "isotope": "2H", "quadrupole_coupling_size_MHz": 0.187, "highest_NQR_line_MHz": 0.141}, "H39": {"Vzz_1e21_V_per_m2": 2.72, "asymmetry": 0.03, "isotope": "2H", "quadrupole_coupling_size_MHz": 0.188, "highest_NQR_line_MHz": 0.142}, "H40": {"Vzz_1e21_V_per_m2": 2.71, "asymmetry": 0.02, "isotope": "2H", "quadrupole_coupling_size_MHz": 0.187, "highest_NQR_line_MHz": 0.141}, "H41": {"Vzz_1e21_V_per_m2": 2.73, "asymmetry": 0.02, "isotope": "2H", "quadrupole_coupling_size_MHz": 0.189, "highest_NQR_line_MHz": 0.143}, "H42": {"Vzz_1e21_V_per_m2": 2.72, "asymmetry": 0.01, "isotope": "2H", "quadrupole_coupling_size_MHz": 0.188, "highest_NQR_line_MHz": 0.142}, "H43": {"Vzz_1e21_V_per_m2": 2.64, "asymmetry": 0.01, "isotope": "2H", "quadrupole_coupling_size_MHz": 0.182, "highest_NQR_line_MHz": 0.137}, "H44": {"Vzz_1e21_V_per_m2": 2.73, "asymmetry": 0.03, "isotope": "2H", "quadrupole_coupling_size_MHz": 0.189, "highest_NQR_line_MHz": 0.143}, "H45": {"Vzz_1e21_V_per_m2": 2.82, "asymmetry": 0.02, "isotope": "2H", "quadrupole_coupling_size_MHz": 0.195, "highest_NQR_line_MHz": 0.147}, "H46": {"Vzz_1e21_V_per_m2": 2.65, "asymmetry": 0.01, "isotope": "2H", "quadrupole_coupling_size_MHz": 0.183, "highest_NQR_line_MHz": 0.138}, "H47": {"Vzz_1e21_V_per_m2": 2.75, "asymmetry": 0.03, "isotope": "2H", "quadrupole_coupling_size_MHz": 0.19, "highest_NQR_line_MHz": 0.144}, "H48": {"Vzz_1e21_V_per_m2": 2.71, "asymmetry": 0.02, "isotope": "2H", "quadrupole_coupling_size_MHz": 0.187, "highest_NQR_line_MHz": 0.141}, "Cl1": {"Vzz_1e21_V_per_m2": 14.2, "asymmetry": 0.17, "Vzz_axis": "towards a neighbouring Pd", "isotope": "35Cl", "quadrupole_coupling_size_MHz": 28.1, "highest_NQR_line_MHz": 14.1}, "Cl2": {"Vzz_1e21_V_per_m2": 14.2, "asymmetry": 0.25, "Vzz_axis": "towards a neighbouring Pd", "isotope": "35Cl", "quadrupole_coupling_size_MHz": 28.1, "highest_NQR_line_MHz": 14.2}}}, "ground_state": {"method": "r²SCAN+rVV10", "program": "dft", "energy_above_hull_meV_per_atom": 45, "magnetic_order": "none"}, "notes_on_the_results": {"notes": ["In 10²¹ V/m², Vzz comes out as −1.23 (asymmetry 0.80) at Pd. That isn't given as a value, since it's what is left of large parts that cancel, on which our codes have disagreed.", "By Löwdin's projections, Cl1's p orbital along the axis of Vzz holds 1.73 electrons, and the two across it 1.95 each on average; Cl2's p orbital along the axis of Vzz holds 1.72 electrons, and the two across it 1.95 each on average. These counts move charge from anions to cations, so they compare only between sites with like neighbours, and to about 0.03 electron. In our tests such counts followed large changes of a gradient, but not always those of about 10%.", "Where the asymmetry is near 1, Vzz's sign and axis say little.", "The remaining notes are on the crystal's structure and ground state.", "Its volume ends 5% smaller than in the measured structure from which it began. The calculation leaves out thermal and zero-point expansion."]}, "run_times": {"this_property": ["r²SCAN+rVV10 single point with electric field gradients (79 atoms, 72 k-points): 48 s on 16 vCPUs (AMD EPYC).", "r²SCAN+rVV10 single point (79 atoms, 72 k-points): 1.7 min on 16 vCPUs (AMD EPYC).", "Together these used 39 vCPU-minutes."]}}